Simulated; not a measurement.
{"formula": "NbMnFeSi", "space_group": "F-43m", "property": "magnetic ground state among collinear orders", "method": {"name": "r²SCAN", "program": "dft", "known_error": "On insulators without a U in our tests, it told rightly whether a magnet has a net moment or is an antiferromagnet in 124 of 135, missed measured ordered moments by 0.4 μB on average, and gave an order to 9 of 22 that really have none. Its competing phases and elements may have used any of our builds. Put on one zero, their energies agreed within 0.13 meV per atom in nine of ten, but about one magnetic run in fifty ended in another state."}, "notes": ["r²SCAN puts the magnetic metals Cr, Fe and Co too low in energy beside many of their compounds, so one that has been made can seem unstable, most of all where that element is among its competing phases.", "In an intermetallic compound, boride, carbide or silicide of a transition metal, the gap in r²SCAN can be too wide as well as too narrow."], "caution": "Some of these results are doubtful; see the notes after them.", "values": {"magnetic_order": "none", "kind_of_order_is_decided_in_this_method": true, "net_moment_μB_per_formula_unit": 0.0, "list_of_orders": [{"order": "spins opposed in 1/3 of the Fe–Mn pairs at 3.00 Å and 2/3 of the Mn–Mn pairs at 4.24 Å (2.3 μB on Mn and 2.1 μB on Fe)", "energy_meV_per_magnetic_atom": -55}, {"order": "no moments", "energy_meV_per_magnetic_atom": -44}, {"order": "spins opposed in 1/4 of the Fe–Mn pairs at 3.00 Å and half of the Mn–Mn pairs at 4.24 Å (1.7 to 3.0 μB on Mn and 2.3 μB on Fe)", "energy_meV_per_magnetic_atom": -10.1}, {"order": "parallel spins on Mn and Fe with Nb opposed (3.0 μB on Mn and 2.5 μB on Fe)", "energy_meV_per_magnetic_atom": 0}]}, "structure": {"cell": {"a": 5.8}, "sites": [["Nb", "4a", 0, 0, 0], ["Mn", "4c", 0.25, 0.25, 0.25], ["Fe", "4d", 0.75, 0.75, 0.75], ["Si", "4b", 0.5, 0.5, 0.5]], "relaxed_in": "r²SCAN", "starting_structure": "a calculated one from the Open Quantum Materials Database"}, "ground_state": {"method": "r²SCAN", "program": "dft", "energy_above_hull_meV_per_atom": 191}, "notes_on_the_results": {"notes": ["By their coarse meshes of k-points, the list's energies can be several meV off.", "This is the lowest state found from ten collinear starts. The list's distances and energies, per Mn or Fe atom, are from rougher runs with fewer k-points, on the structure relaxed from parallel spins. With the two compared states relaxed and with the full k-points, this state lies 219 meV per Mn or Fe atom below the state whose large Mn and Fe spins are parallel. The list leaves out further states, from +19.6 up. In the list, the states at −55, −10.1 and 0 are metals."]}}